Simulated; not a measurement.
{"material": "AlN with Nd on 33.3% of the cation sites, stress-free", "series": ["AlN with 16 X on cation sites, in a cell of 48 formula units, stress-free: the element X changes", "AlN with n Nd on cation sites, in a cell of 48 formula units, stress-free: the number n changes"], "method": "Plane-wave PAW DFT in our DFT code, with static nuclei, in a neutral periodic cell of 48 formula units, Al32Nd16N48. Structures were searched with the learned potential PET-MAD, which also proposed the steps, and relaxed on r²SCAN+rVV10's forces at the k-point (¼, ¼, ¼). Values in r²SCAN, PBEsol and LDA are each relaxed again in that functional, on its own lattice, and HSE06's are single points on the r²SCAN+rVV10 structures. Energies, gaps and charges are taken on four k-points that include Γ, after a search for lower electronic states, which also tries spin in the main method, and in the others if the gap is narrow. A gap is between the last filled and the first empty level there, a defect's included. The smooth cutoff is centred at 570 eV, or 510 eV in HSE06. The cell's size and c/a are free, and it keeps its hexagonal shape. The cations are in one fixed quasi-random arrangement. The 4f shell of Nd is held in the core. Coordinations are Hoppe's effective ones, with their weighted bond lengths. The dopants' and vacancies' sites aren't searched again in the reversed state, so it can differ in energy.", "known_errors": ["The checks against measurements give mean differences, for r²SCAN+rVV10 unless another method is named. Our marks were set beforehand. A value's is in brackets, and changes between compositions or stresses have to be within 50% of their size, with 80% going the right way.", "The polarisation, against the remanent one of AlScN, AlBN, AlYN, AlGdN, GaScN and ZnMgO films: 7% off on 15 values (mark 10%); the changes are 37% off; 6 of 6 go the right way. This met our marks.", "The steepest slope of a uniform reversal's energy against its polarisation, in stress-free cells, against alloy films' coercive fields: 4.0 times as large on 9 values (mark 50%). This missed our marks. In clamped AlScN it's 6 times. Films switch by nuclei and moving walls.", "That slope's relative changes, against those of coercive fields: the changes are 39% off; 12 of 14 go the right way. This met our marks.", "Barriers have no measured values. Other dopants weren't checked, nor the effects of vacancies.", "VASP's r²SCAN+rVV10 differs by 1% on 6 barriers (of 228 meV per formula unit on average).", "In undoped crystals, on 24 barriers (of 409 meV per formula unit on average), the differences from the RPA are 3% for r²SCAN+rVV10, 4% for r²SCAN, 8% for PBEsol, 4% for LDA and 2% for HSE06.", "The free path is searched twice, the second time harder, and the lower sound one is kept. ", "Our DFT code warns that the Berry phases' mesh is coarse, but 2×2×4 k-points changed 7 polarisations by 0.2% at most.", "Another quasi-random arrangement of the dopants changed 12 uniform barriers by 4% on average, and 19 meV per formula unit at most."], "starting_state": {"r²SCAN+rVV10": {"a_A": 3.365, "c_A": 5.334, "c_over_a": 1.585, "mean_u": 0.3856, "least_and_most_buckling_of_a_column_A": [0.24, 0.85], "volume_per_cation_site_A3": 26.16, "by_element": {"Al": {"coordination": 3.9, "bond_A": 1.928, "bader_charge_e": 2.47}, "Nd": {"coordination": 4.0, "bond_A": 2.319, "bader_charge_e": 1.83}, "N": {"coordination": 3.1, "bond_A": 1.963, "bader_charge_e": -2.26}}}, "gap_eV": {"r²SCAN+rVV10": 2.56, "HSE06": 3.26}}, "uniform_reversal": {"by the layered hexagonal structure": {"motion": "Each buckled layer flattens, and buckles the other way.", "no_band_to_a_reversed_state": "In r²SCAN+rVV10 the reversed state had 1 of its 24 columns turn back. It ended with a mean buckling of 0.57 Å the reversed way, 0 columns flat, and its atoms 0.30 Å rms sideways from their sites."}}, "run_times": ["one route's r²SCAN+rVV10 relaxations and elastic bands in our DFT code, with starts and steps from PET-MAD (96 atoms): 1,681 s on 8 vCPUs (Intel Xeon).", "r²SCAN+rVV10 single points in our DFT code, with a search for lower electronic states and Bader charges (96 atoms): 765 s on 8 vCPUs (AMD EPYC).", "the phases, bands and saddle relaxed again in r²SCAN, in our DFT code, with steps from PET-MAD (96 atoms): 734 s on 8 vCPUs (Intel Xeon).", "r²SCAN single points in our DFT code, with a search for lower electronic states (96 atoms): 402 s on 8 vCPUs (Intel Xeon).", "the phases, bands and saddle relaxed again in PBEsol, in our DFT code, with steps from PET-MAD (96 atoms): 191 s on 8 vCPUs (Intel Xeon).", "PBEsol single points in our DFT code, with a search for lower electronic states (96 atoms): 197 s on 8 vCPUs (AMD EPYC).", "the phases, bands and saddle relaxed again in LDA, in our DFT code, with steps from PET-MAD (96 atoms): 536 s on 8 vCPUs (Intel Xeon).", "LDA single points in our DFT code, with a search for lower electronic states (96 atoms): 119 s on 8 vCPUs (AMD EPYC).", "HSE06 single points in our DFT code, with a search for lower electronic states (96 atoms): 1,393 s on 16 vCPUs (Intel Xeon)."]}